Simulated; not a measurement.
{"formula": "Li2BiPaO6", "space_group": "R-3", "property": "refractive index and optical absorption", "method": {"name": "r²SCAN by independent particles, moved to HSE06's gap, without excitons, local fields, phonons or spin–orbit coupling", "program": "dft", "known_error": "In our tests on 54 crystals with direct gaps over 1.2 eV, it missed the refractive index measured below the gap by 3% on average, while Abbe numbers were about a quarter too high, and absorption near the edge was often only half the measured."}, "notes": ["If p, d or f levels of Bi and Pa form a band edge, spin–orbit coupling mixes them, which can brighten a weak or forbidden transition, though not one that parity forbids. r²SCAN misplaces the f levels of Pa, so the transitions from or to them are unreliable.", "The onsets share the error of HSE06's gap. In our three tests on gaps that end in an empty f level, HSE06 without spin–orbit coupling lay 0 to 1.1 eV above the measured optical gap.", "Coordinates of k are in the reciprocal axes of the conventional cell.", "The remaining notes are on the crystal's structure and ground state.", "Few compounds of Pa have been made, so a missing competing phase is likelier than usual.", "Where empty 5f levels set the gap, that in r²SCAN can be far narrower than a hybrid functional's, and we haven't tested it against measurement."], "structure": {"cell": {"a": 5.338, "c": 15.204}, "sites": [["Li", "6c", 0, 0, 0.285], ["Bi", "3a", 0, 0, 0], ["Pa", "3b", 0, 0, 0.5], ["O", "18f", 0.0028, 0.3568, 0.2552]], "relaxed_in": "r²SCAN", "starting_structure": "a calculated one from the Alexandria database"}, "values": {"refractive_index_at_long_wavelengths": 2.09, "electronic_permittivity": 4.36, "refractive_index_at_589_nm": 2.16, "refractive_index_at_589_nm_by_polarisation": {"across c": 2.14, "along c": 2.2}, "birefringence_at_long_wavelengths": 0.049, "birefringence_at_589_nm": 0.053, "abbe_number": 19, "onset_of_direct_absorption_at_1_per_μm_eV": 3.67, "onset_above_band_gap_eV": 0.4, "onset_of_direct_absorption_at_10_per_μm_eV": 3.77, "direct_absorption_at_589_nm_per_μm": 0, "efficiency_of_an_ideal_solar_cell_0.5_μm_thick_by_direct_absorption_percent": 0.5}, "ground_state": {"method": "r²SCAN", "program": "dft", "energy_above_hull_meV_per_atom": 25, "magnetic_order": "none"}, "notes_on_the_results": {"notes": ["Every transition is moved up by 1.04 eV, which makes the least direct gap 3.67 eV, as in HSE06. The band gap in HSE06 is 3.27 eV, and without phonons nothing is absorbed between the two.", "The transition across r²SCAN's least direct gap, at a point near k = (0.31, 0.15, 1.14), is weak: its Kane energy 2|p|²/m is 0.08 eV, as a mean over polarisations (0.06 across c and 0.11 along c). No transition at that point up to 3.0 eV higher has a mean Kane energy of 1 eV. But absorption is strong just above that gap, so the transition across the least direct gap doesn't describe the edge.", "Up to 11 eV, the mean ε₂, smoothed by 0.1 eV, has peaks of 2.8 at 4.4 eV, 2.8 at 5.3 eV, 5.5 at 7.2 eV and 5.1 at 10.7 eV.", "Spin–orbit coupling, which is left out, narrows the band gap by 0.08 eV, but hardly changes the least direct one."]}, "run_times": {"this_property": ["HSE06 single point with band energies (10 atoms, 81 k-points, bands at 4 k-points): 47 s on 16 vCPUs (Intel Xeon).", "r²SCAN single point with independent-particle optics (10 atoms, 162 k-points, 81-point k-mesh for the optics, 76 bands, k·p interpolation between the k-points): 18 s on 4 vCPUs (AMD EPYC).", "r²SCAN single point with independent-particle optics (10 atoms, 162 k-points, 1 k-point for the optics, 28 empty bands): 6 s on 4 vCPUs (AMD EPYC).", "Together these used 14 vCPU-minutes."]}}